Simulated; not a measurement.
{"formula": "Ga2S3", "space_group": "R-3m", "property": "dielectric response", "method": {"name": "r²SCAN perturbation theory for the field, and r²SCAN+rVV10 finite displacements for the vibrations, at 0 K", "program": "dft", "known_error": "In our tests against measurements, in r²SCAN, electronic permittivities of main-group and closed-shell compounds were typically 4% too high (65 crystals)."}, "notes": ["In our tests on crystals that have gaps under 1.5 eV and no Pb or Bi, the electronic permittivity was up to 40% off.", "The indices and the reflectance, at normal incidence, hold well below the gap and above the vibrations, and the polarisability is by Clausius and Mossotti's relation. A single permittivity is a mean over directions, and the single index and the reflectance follow from the mean electronic permittivity. The principal indices are listed lowest first, and the birefringence is their spread.", "Tensors have x along a and y in the plane of a and b, and a Born tensor is that of the atom at its site's listed position, with a row for each direction of the field. An element's sites are numbered in the structure's order.", "The listed frequencies are harmonic, at Γ and transverse, with each degenerate set given once, and a negative one is imaginary. Stability away from Γ wasn't calculated."], "caution": "Some of these results are doubtful; see the notes after them.", "structure": {"cell": {"a": 3.527, "c": 26.258}, "sites": [["Ga", "6c", 0, 0, 0.3979], ["S", "3a", 0, 0, 0], ["S", "6c", 0, 0, 0.2256]], "relaxed_in": "r²SCAN+rVV10", "starting_structure": "a calculated one from the Materials Cloud three-dimensional crystals database, as copied in the data set Massive Atomic Diversity"}, "values": {"static_permittivity": null, "electronic_permittivity": 8.37, "ionic_permittivity": null, "refractive_index": 2.89, "principal_refractive_indices": [2.644, 3.01, 3.01], "birefringence": 0.366, "reflectance_below_the_gap": 0.237, "electronic_polarisability_Å3_per_formula_unit": 16.0, "static_permittivity_tensor": null, "electronic_permittivity_tensor": [[9.06, 0, 0], [0, 9.06, 0], [0, 0, 6.99]], "born_charges_e": [{"site": "Ga", "mean": 3.39, "tensor": [[4.09, 0, 0], [0, 4.09, 0], [0, 0, 2.0]]}, {"site": "S1", "mean": -3.26, "tensor": [[-3.84, 0, 0], [0, -3.84, 0], [0, 0, -2.1]]}, {"site": "S2", "mean": -1.76, "tensor": [[-2.17, 0, 0], [0, -2.17, 0], [0, 0, -0.95]]}], "infrared_active_frequencies_cm-1": [-175, 267, 281, 332], "permittivity_that_each_adds": null, "other_optical_frequencies_cm-1": [57, 151, 291, 347], "highest_polar_longitudinal_frequency_cm-1": 351}, "measured": ["Measured on Ga2S3 (γ, F-43m): electronic permittivity 5.8 (298 K, infrared reflectivity).", "Measured on Ga2S3 (Cc): highest zone-centre phonon 407 cm⁻¹ (powder, Raman scattering).", "Measured on Ga2S3 (β, monoclinic, Cc): size of the birefringence 0.0239 (single crystal).", "Measured on Ga2S3 (γ, F-43m): zone-centre LO phonon 10.8 THz, or 360 cm⁻¹ (298 K, infrared reflectivity).", "Measured on Ga2S3 (γ, F-43m): zone-centre LO phonon 10.8 THz (298 K, infrared reflectivity)."], "ground_state": {"method": "r²SCAN+rVV10", "program": "dft", "energy_above_hull_meV_per_atom": 144, "magnetic_order": "none"}, "notes_on_the_results": {"notes": ["The least direct gap is only 0.95 eV in r²SCAN, whose gaps are usually too narrow, so the electronic permittivity and the figures that follow from it may be too large. In our tests r²SCAN's ε∞ was 7% above measurement in GaAs, but 29% in Cu₂O, whose band edge has d states.", "The static permittivity is too unsure to count as a result. A vibration at Γ is imaginary, at 175i cm⁻¹, so in r²SCAN+rVV10 the crystal would distort, unless zero-point motion or heat holds it. The ions' response holds only at a minimum. Moving the atoms along the vibration at 175i cm⁻¹ would lower the space group to Cm or C2, or further, depending on how its components are combined. From the electrons and the real vibrations alone, the static permittivity would be 12.9 in the plane of a and b and 9.18 along c, with a mean of 11.7.", "The lowest optical vibration's kinetic energy is 87% S and 13% Ga, and the highest one's 67% S and 33% Ga.", "By site, the lowest vibration's kinetic energy is 86% S1 and 13% Ga.", "The structure's symmetry forbids piezoelectricity.", "The remaining notes are on the crystal's structure and ground state.", "The crystal lies 144 meV per atom above another structure of this formula, a measured one (COD 8101056) in space group Cc.", "At its size, the gap in r²SCAN+rVV10 is typically 20 to 40% too narrow, by our tests, and can be under half the real one."]}, "run_times": {"this_property": ["r²SCAN+rVV10 finite-difference Γ-point phonons with their ground state (5 atoms, 338 k-points): 27 s on 4 vCPUs (AMD EPYC 9R45).", "r²SCAN DFPT permittivity and Born charges with their ground state (5 atoms, 338 k-points, further k-points of its own for the field's response): 69 s on 4 vCPUs (Intel Xeon 6975P-C).", "Together these used 6.4 vCPU-minutes."]}}